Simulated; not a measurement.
{"formula": "ScSeS", "space_group": "C2/m", "property": "Seebeck coefficient against doping and temperature", "of": {"carriers": "electrons"}, "method": {"name": "Boltzmann equation at a constant relaxation time, on r²SCAN's bands with spin–orbit coupling", "program": "The DFT code and BoltzTraP2 26.3.1", "known_error": "In our tests on 18 doped crystals with gaps under 1 eV in r²SCAN, it missed 76 measured coefficients by 24 μV/K in the median, and nine in ten by under 100."}, "notes": ["BoltzTraP2 interpolated the bands from 605 k-points that symmetry leaves distinct, and misses further points near the edges by about 1 meV.", "The undoped values hang on the gap, and the coefficient above all on the assumption that electrons and holes have the same relaxation time. At 300 K they hold only for a perfect crystal, since a real one's defects can outnumber so few carriers.", "Each mass is that of one parabolic band with as many electrons and the same conductivity or Seebeck coefficient. Those are of the electrons alone, and count the undoped crystal's own among them.", "The values without an axis are for grains of all orientations side by side. In so low a symmetry the axes are the conductivity's principal ones, which are found anew at each doping and temperature.", "While one sign of carrier conducts, the coefficient depends on how the relaxation time changes with energy, and not on its length. The second set of values has scattering in proportion to the density of states, which in doped crystals missed measurements by more, nearly always falling short, and sometimes had the wrong sign.", "The highest power factor is sought among the dopings of 10¹⁷ to 10²¹ per cm³ that give the coefficient the carriers' own sign, and leave the Fermi level within 0.5 eV of the gap.", "Doping only moves the Fermi level in the static crystal's bands, which is crude at 10²¹ per cm³. Phonon drag and polarons are left out, and whether the crystal can be so doped or so heated isn't calculated."], "caution": "Some of these results are doubtful; see the notes after them.", "values": {"net_doping_per_cm3": [1e+18, 1e+19, 1e+20, 1e+21], "seebeck_coefficient_microvolt_per_K": {"300 K": [-487, -293, -120, -34], "600 K": [-79, -321, -196, -65], "900 K": [-9, -82, -224, -91]}, "seebeck_coefficient_with_scattering_by_density_of_states_microvolt_per_K": {"300 K": [-434, -243, -82, -11], "600 K": [-149, -286, -144, -31], "900 K": [-126, -163, -177, -50]}, "seebeck_coefficient_by_axis_microvolt_per_K": {"best conducting": {"300 K": [-488, -293, -121, -37], "600 K": [-106, -331, -198, -69], "900 K": [6, -75, -228, -96]}, "second": {"300 K": [-483, -290, -117, -24], "600 K": [21, -288, -188, -49], "900 K": [37, -35, -206, -74]}, "third": {"300 K": [-492, -297, -125, -39], "600 K": [-203, -346, -203, -70], "900 K": [-154, -193, -239, -94]}}, "conductivity_over_relaxation_time_1e18_per_ohm_m_s": {"300 K": [0.05, 0.5, 4.8, 37], "600 K": [0.25, 0.53, 4.5, 36], "900 K": [1.5, 1.6, 4.5, 35]}, "conductivity_over_relaxation_time_by_axis_1e18_per_ohm_m_s": {"best conducting": {"300 K": [0.083, 0.82, 7.9, 64], "600 K": [0.39, 0.86, 7.5, 62], "900 K": [2.5, 2.6, 7.4, 61]}, "second": {"300 K": [0.043, 0.42, 4.0, 26], "600 K": [0.25, 0.44, 3.6, 25], "900 K": [1.3, 1.4, 3.4, 23]}, "third": {"300 K": [0.026, 0.26, 2.5, 22], "600 K": [0.11, 0.28, 2.5, 22], "900 K": [0.68, 0.76, 2.5, 21]}}, "undoped_seebeck_coefficient_microvolt_per_K": {"300 K": 11, "600 K": -2, "900 K": 0}, "undoped_seebeck_coefficient_with_scattering_by_density_of_states_microvolt_per_K": {"300 K": 99, "600 K": -95, "900 K": -121}, "undoped_seebeck_coefficient_by_axis_microvolt_per_K": {"best conducting": {"300 K": -179, "600 K": -26, "900 K": 15}, "second": {"300 K": 280, "600 K": 95, "900 K": 45}, "third": {"300 K": -269, "600 K": -148, "900 K": -148}}, "undoped_conductivity_over_relaxation_time_1e18_per_ohm_m_s": {"300 K": 0.0025, "600 K": 0.24, "900 K": 1.5}, "undoped_conductivity_over_relaxation_time_by_axis_1e18_per_ohm_m_s": {"best conducting": {"300 K": 0.0034, "600 K": 0.37, "900 K": 2.5}, "second": {"300 K": 0.0033, "600 K": 0.25, "900 K": 1.3}, "third": {"300 K": 0.00094, "600 K": 0.11, "900 K": 0.67}}, "undoped_carriers_of_each_sign_per_cm3": {"300 K": 2.5e+16, "600 K": 2.8e+18, "900 K": 1.9e+19}, "fermi_level_above_the_conduction_band_bottom_eV": {"300 K": [-0.08, -0.02, 0.07, 0.31], "600 K": [-0.16, -0.1, 0.04, 0.3], "900 K": [-0.15, -0.13, -0.01, 0.29]}, "conductivity_mass_in_electron_masses": {"300 K": [0.56, 0.56, 0.58, 0.76], "600 K": [0.6, 0.6, 0.62, 0.78], "900 K": [0.65, 0.65, 0.67, 0.81]}, "seebeck_mass_in_electron_masses": {"300 K": [0.96, 0.96, 0.98, 1.1], "600 K": [0.99, 0.99, 1.0, 1.1], "900 K": [1.0, 1.0, 1.0, 1.1]}, "highest_power_factor_over_relaxation_time_1e10_W_per_m_K2_s": {"300 K": 7.0, "600 K": 19, "900 K": 33}, "doping_at_that_power_factor_per_cm3": {"300 K": 8e+19, "600 K": 2e+20, "900 K": 4e+20}, "seebeck_coefficient_at_that_power_factor_microvolt_per_K": {"300 K": -135, "600 K": -135, "900 K": -140}, "gap_of_these_bands_eV": 0.35}, "structure": {"cell": {"a": 13.991, "b": 3.818, "c": 5.153, "beta": 98.12}, "sites": [["Sc", "4i", 0.1779, 0, 0.222], ["Se", "4i", 0.4622, 0, 0.7792], ["S", "4i", 0.1944, 0, 0.729]], "relaxed_in": "r²SCAN", "starting_structure": "a calculated one from the Alexandria database"}, "ground_state": {"method": "r²SCAN", "program": "dft", "energy_above_hull_meV_per_atom": 63, "magnetic_order": "none"}, "notes_on_the_results": {"notes": ["The undoped crystal's own electrons and holes change the coefficient by 10 μV/K or more up to 10¹⁹ per cm³ at 600 K and up to 10²⁰ at 900 K, and the second set's often at heavier doping and lower temperature too. Those values hang on the gap, and on giving electrons and holes the same relaxation time. r²SCAN usually makes a gap too narrow. HSE06 gives these bands a gap of 0.89 eV.", "The bands have a gap of 0.35 eV, against a gap of 0.36 eV without spin–orbit coupling.", "Within 0.3 eV of their bottom, the conduction bands have minima at a point near k = (0, 0.31, 0) (2 valleys). Here k is in the reciprocal axes of the conventional cell. Valleys with a barrier of under 15 meV between them count as one.", "The remaining notes are on the crystal's structure and ground state.", "In r²SCAN, a gap as narrow as this crystal's is often half the real one, or less."]}, "run_times": {"this_property": ["r²SCAN+SOC single point with band energies, 3 runs (6 atoms, 162 k-points): from 13 s (bands at 86 k-points) to 25 s (bands at 297 k-points) on 16 vCPUs (AMD EPYC), summing to 58 s.", "BoltzTraP2, band interpolation and Boltzmann transport (6 atoms, 6 bands, 605 irreducible k-points): 7 s on 4 vCPUs (AMD EPYC).", "BoltzTraP2, band interpolation and search for valleys (6 atoms, 6 bands, 605 irreducible k-points): 6 s on 4 vCPUs (AMD EPYC).", "Together these used 16 vCPU-minutes."]}}